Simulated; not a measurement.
{"formula": "ScAuSi", "space_group": "Pnma", "property": "plasma frequency and Fermi velocity", "method": {"name": "r²SCAN", "program": "The DFT code and BoltzTraP2 26.3.1", "known_error": "In our tests on 28 metals, its plasma frequencies missed the measured ones by 13% in the median and were mostly too high, most of all in the magnets Fe and FeSn, at 1.7 and 2.6 times the measured."}, "notes": ["BoltzTraP2 interpolated the bands from 1176 irreducible k-points. The sums over the Fermi surface are at 300 K, without spin–orbit coupling. The plasma frequency is Drude's, unscreened. All electrons are taken to have one mean free path λ, which isn't calculated. Correlations that make electrons heavier are left out."], "caution": "Some of these results are doubtful; see the notes after them.", "structure": {"cell": {"a": 6.749, "b": 4.044, "c": 7.639}, "sites": [["Sc", "4c", 0.0222, 0.25, 0.1811], ["Au", "4c", 0.1566, 0.25, 0.5644], ["Si", "4c", 0.2549, 0.25, 0.8798]], "relaxed_in": "r²SCAN", "starting_structure": "a calculated one from the Open Quantum Materials Database"}, "values": {"plasma_frequency_eV": 1.42, "rms_fermi_velocity_1e5_m_per_s": 2.7, "resistivity_times_mean_free_path_1e-16_ohm_m2": 69.9, "lowest_plasma_frequency_eV": 1.05, "highest_plasma_frequency_eV": 1.66, "resistivity_times_mean_free_path_along_best_axis_1e-16_ohm_m2": 51.5, "resistivity_times_mean_free_path_along_worst_axis_1e-16_ohm_m2": 114}, "ground_state": {"method": "r²SCAN", "program": "dft", "energy_above_hull_meV_per_atom": 17, "magnetic_order": "none"}, "notes_on_the_results": {"notes": ["The plasma frequency is 1.66 eV along b, 1.49 along c and 1.05 along a, with a root mean square of 1.42. On their own k-mesh, these sums have 0.19 states per eV and atom at the Fermi level.", "The resistivity times λ is 51.5 × 10⁻¹⁶ Ω m² along b, 67.9 along c and 114 along a, with a harmonic mean of 69.9.", "In this method it has few carriers, whose number rests on a slight overlap of the bands, so these figures are only rough.", "The remaining notes are on the crystal's structure and ground state.", "The crystal lies 17 meV per atom above another structure of this formula, a measured one (COD 1510292) in space group P-6m2."]}, "run_times": {"this_property": ["r²SCAN single point with band energies, 7 runs (12 atoms, 224 k-points): from 12 s (bands at 75 k-points) to 46 s (bands at 1,176 k-points) on 16 vCPUs (Intel Xeon), summing to 3.1 min.", "BoltzTraP2, band interpolation and Boltzmann transport, 4 runs (12 atoms): from 4 s (8 bands, 75 irreducible k-points) to 11 s (8 bands, 1,176 irreducible k-points) on 4 vCPUs (AMD EPYC), summing to 24 s.", "Together these used 51 vCPU-minutes."]}}